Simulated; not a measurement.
{"formula": "LaNi2GaGe", "space_group": "P4/nmm", "property": "relaxed structure and formation energy", "method": {"name": "r²SCAN", "program": "dft", "known_error": "On alloys and other crystals with few anions or none in our tests, it missed measured formation enthalpies by 0.05 eV per atom and volumes by 1.5% on average. Its competing phases and elements may have used any of our builds. Put on one zero, their energies agreed within 0.13 meV per atom in nine of ten, but about one magnetic run in fifty ended in another state."}, "notes": ["A learned potential took the relaxation's first steps, and DFT finished it. No distortion of lower symmetry was looked for, except any that an order of spins or orbitals brings, so the crystal may be unstable against one.", "The hull is built from a list of measured and predicted phases of these elements, in the same method. Most of those were relaxed by a learned potential and then loosely by DFT, which in a few left the potential's cell as it was.", "In our tests the cohesive energies of 22 transition metals missed by 0.4 eV per atom on average, and a compound carries its elements' errors in proportion.", "The states at the Fermi level are averaged over about 0.1 eV.", "A label such as Ni1 counts that element's sites, in the structure's order.", "Our list of phases has no other structure of this formula, so none was compared."], "values": {"formation_energy_eV_per_atom": -0.657, "energy_above_hull_meV_per_atom": 0, "cohesive_energy_eV_per_atom": 4.65, "band_gap_eV": 0.0, "states_at_fermi_level_per_eV_per_atom": 0.8, "unenhanced_sommerfeld_coefficient_mJ_per_K2_per_mol_of_atoms": 1.89, "density_g_per_cm3": 7.71, "volume_Å3_per_atom": 17.18, "magnetic_order": "none", "dimensions_of_bonding": 3, "is_polar": false, "nearest_neighbours_Å": {"Ni–Ge": 2.41, "Ni–Ga": 2.46, "La–Ni": 3.19}, "neighbours": {"La": "8 Ni (4 at 3.19 and 4 at 3.20 Å), 4 Ge at 3.20 Å and 4 Ga at 3.25 Å [1 more Ge at 3.62 Å]", "Ni1": "4 Ge at 2.41 Å, 4 Ni at 2.96 Å and 4 La at 3.20 Å", "Ni2": "1 Ge at 2.41 Å, 4 Ga at 2.46 Å and 4 La at 3.19 Å", "Ga": "4 Ni at 2.46 Å, 4 Ga at 2.96 Å and 4 La at 3.25 Å [distorted cuboctahedron]", "Ge": "5 Ni at 2.41 Å and 4 La at 3.20 Å [1 more La at 3.62 Å]"}, "shortest_distances_of_other_pairs_Å": {"Ge–Ge": 3.81}, "lowest_mixture_of_other_formulas": [{"formula": "La2Ni4GaGe3", "space_group": "P-4m2", "share_of_atoms": 0.571, "formation_energy_eV_per_atom": -0.688, "structure_is_from": "Alexandria"}, {"formula": "LaNi2Ga3", "space_group": "Cmcm", "share_of_atoms": 0.257, "formation_energy_eV_per_atom": -0.612, "structure_is_by_analogy": true}, {"formula": "LaNi4Ga", "space_group": "Cmmm", "share_of_atoms": 0.086, "formation_energy_eV_per_atom": -0.408, "structure_is_by_analogy": true}, {"formula": "LaNiGe", "space_group": "I4_1md", "share_of_atoms": 0.086, "formation_energy_eV_per_atom": -0.765, "structure_is_by_analogy": true}], "energy_above_that_mixture_meV_per_atom": -7}, "structure": {"origin_choice": 2, "cell": {"a": 4.185, "c": 9.808}, "sites": [["La", "2c", 0.25, 0.25, 0.2465], ["Ni", "2a", 0.75, 0.25, 0], ["Ni", "2c", 0.25, 0.25, 0.632], ["Ga", "2b", 0.75, 0.25, 0.5], ["Ge", "2c", 0.25, 0.25, 0.8773]], "relaxed_in": "r²SCAN", "before_relaxation": {"source": "a guess, made by putting other elements into another crystal's structure, and relaxing or resizing it with learned potentials", "space_group": "P4/nmm", "origin_choice": 2, "cell": {"a": 4.164, "c": 9.906}, "sites": [["La", "2c", 0.25, 0.25, 0.2477], ["Ni", "2a", 0.75, 0.25, 0], ["Ni", "2c", 0.25, 0.25, 0.6319], ["Ga", "2b", 0.75, 0.25, 0.5], ["Ge", "2c", 0.25, 0.25, 0.8772]]}}, "notes_on_the_results": {"notes": ["The formation energy is relative to double hcp La, ferromagnetic fcc Ni, α-Ga and diamond Ge.", "The relaxed crystal is itself among the listed phases, one built by analogy with a form of LaCu₂GaGe.", "No lower state came from starting with parallel or opposed spins. The first, coarse run had moments, which died in the relaxation."]}, "run_times": {"relaxation_and_ground_state": ["The learned potential PET-OMat, first guess at the structure, which DFT may not use (10 atoms): 12 s on 4 vCPUs (AMD EPYC).", "r²SCAN single point, 15 runs: from 9 s (10 atoms, 196 k-points, light settings) to 46 s (20 atoms, 98 k-points, spin-polarised, light settings) on 4 vCPUs (AMD EPYC), summing to 5.1 min.", "r²SCAN single point, 2 runs (20 atoms, spin-polarised, light settings): 18 s (100 k-points) and 32 s (108 k-points) on 16 vCPUs (AMD EPYC).", "r²SCAN relaxation, 2 runs (10 atoms, 256 k-points, spin-polarised, 5 steps): 15 to 26 s each on 16 vCPUs (AMD EPYC).", "r²SCAN single point with band energies (10 atoms, 256 k-points, bands at 144 k-points): 10 s on 16 vCPUs (AMD EPYC).", "Together these used 48 vCPU-minutes."]}}